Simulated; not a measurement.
{"step": "Ru(Me-amd)2(CO)2* + O* → Ru(Me-amd)(CO)2* + CH3NC(CH3)(O)NCH3*", "covered_by": "O*, 10 in the cell, or 5.9 a nm²", "abbreviations": {"Me-amd": "N,N'-dimethylacetamidinate, C4H9N2"}, "face": "Ru(10-15)", "about": "Part of a network of reactions for the thermal atomic layer deposition of Ru on itself. The slab was cut from the crystal at rev-vdW-DF2's lattice (a = 2.711, c = 4.276 Å), and is 7.2 Å thick, with its lowest 50% of atoms held. It has narrow (0001) terraces, between steps of both close-packed sorts. In rev-vdW-DF2's tests of this slab with Cl, CO and an adatom, a finer k-mesh than the energies' moved an energy of adsorption by up to 0.01 eV (0.6%), a wider cell (where the site was the same) by 0.01 eV (0.6%), and more held layers by 0.13 eV (7.0%), where the percentages are of those energies' mean size.", "method": "Plane-wave PAW DFT in our DFT code. rev-vdW-DF2 made the structures and vibrations, from starts that learned potentials proposed, and r²SCAN+rVV10, optB88-vdW and RPBE are single points on those structures. optB88-vdW is close kin to rev-vdW-DF2, so their agreement shows little. RPBE has no dispersion, so it binds large fragments too weakly, to the slab and to each other. A star marks what is adsorbed. Energies are electronic, with no zero-point energy unless they say so. PET-MAD ran with D3 dispersion. The slab is Ru100, with its lowest 50 atoms held, in a cell of 1.69 nm² by 25 Å, with a dipole correction. Its k-mesh is 2×2 shifted for structures and 2×2 shifted for energies, which are extrapolated from a Gaussian smearing of 0.2 eV. Each energy had a search for lower electronic states. rev-vdW-DF2's also tested for a magnet, and the other methods have spin only where it found one. In a bond or a structure the slab's atoms are marked (s) and the layer's (l), and z is from the slab's highest atom under the layer alone. Atoms count as bonded within 1.22 times the sum of their covalent radii plus 0.1 Å, and hollows of different stacking aren't told apart. Wavenumbers are with the slab held still, so by the reduced mass the stretch of a bond to one of its atoms is too low, by up to about half where that atom is much the lighter. The layer is held still too, so the stretch of a heavy atom's bond to one of its light atoms can be several times too low. The layer's copies are spectators, and whatever the equation names is added to them. Every structure has that same count, which stay whole on the slab but are arranged anew, and its energy is taken against the layer alone, as its own search arranged it, which needn't be the lowest way. What is added can squeeze the spectators into the rest of a small cell, which can cost more than on a wide face at this coverage. Only a metal atom that is added, bare or in a complex, may bond to spectators, and not if one of its ligands is their like. Any other bond to one counts as another species, and so as another step. Whether such a layer would form, or last at a process's temperature, isn't tested here. Each reactant and product is at its lowest found, in a cell of its own with the whole layer. But Ru(Me-amd)2(CO)2* was sought by landing the free molecule, so a lower form may lie behind a barrier. A path may pass through such a form, and the values still count from the given one.", "the_layer_alone_in_rev-vdW-DF2": {"copies_by_their_bonds": {"O to 3 Ru": 8, "O to 2 Ru": 2}}, "search": "The learned potential PET-MAD began 64 scans, and refined the lowest. DFT tried 3 of its lowest paths, and a lower one may exist. Moves between sites, of the spectators too, are taken to be faster than the step.", "known_errors": ["Against 15 barriers of small molecules on Ru, Rh, Ir and NiAl, derived from measurements (three are those of functionals that match molecular beams, one of them RPBE), the mean absolute error was 0.41 eV (46% of the mean size) in rev-vdW-DF2, 0.50 (55%) in r²SCAN+rVV10, 0.35 (39%) in optB88-vdW and 0.16 (18%) in RPBE. On average rev-vdW-DF2 put the 7 from the gas 0.56 eV (77%) too low, the 5 splittings on the surface 0.29 eV (31%) too low and the 3 recombinations 0.28 eV (22%) too high. In rev-vdW-DF2, 29 differences between them of over 0.2 eV (0.87 on average) were 58% off, and 86% had the right sign. So rev-vdW-DF2 missed our pass mark (0.2 eV and 25%, with differences under 50% off and 85% right in sign). RPBE met it. Trends between faces are barely tested. No measured case had a halogen, a precursor or a large ligand, or was on Mo or a silicide.", "In all 26 whole reactions that were checked against tabulated enthalpies (of metal halides, carbonyls and RuO₄), all four methods put the way from the gaseous precursor to the film too far uphill, by a mean 1.6 to 1.9 eV a molecule (47% to 57% of the mean size). Their spread doesn't show this error, and how it's shared among the steps is unknown.", "That check is of clean faces. Among spectators only two values were checked, water's binding among O on Ru and CO's barrier to burning among O on Rh (with 0.44 of a layer, against the measured 0.5), and the mean absolute error was 0.18 eV (20% of the mean size) in rev-vdW-DF2, 0.33 (37%) in r²SCAN+rVV10, 0.18 (21%) in optB88-vdW and 0.27 (30%) in RPBE. These are too few for a pass.", "A lower arrangement may exist. A fragment that is no step's reactant has seldom had such a start.", "Of 161 random states and tops on covered faces, a search twice as long from another seed found one lower by over 0.1 eV for 29 (18%), by 1.12 eV at most, and only a higher one for 25. It found one for 1 of the 2 that had none.", "In 14 random cases with no spin in the narrower cells, VASP's r²SCAN+rVV10 gave the saddles' heights over their two ends within 0.008 eV of this program's on average (1.0% of their mean size), and 0.04 eV at worst."], "outcome": "On the lowest proposed path DFT couldn't converge this step's saddle, so the barrier is only an estimate, which may be too high or too low. The top is no stationary point: DFT relaxed it with its reacting coordinates held where PET-MAD's path was highest, and with springs on any other bond within the adsorbate that was about to part. ", "in_rev-vdW-DF2": {"apart": {"Ru(Me-amd)2(CO)2*": "Ru to 2 Ru; N to 1 Ru (×4); C to 1 Ru (×2)", "O*": "O to 3 Ru"}, "at_the_top": {"bonds_to_the_slab_Å": {"Ru1–Ru(s)": [2.79, 2.8, 2.82, 2.82, 2.99], "N6–Ru(s)": [2.06], "C7–Ru(s)": [2.17], "N12–Ru(s)": [2.03], "N21–Ru(s)": [2.12, 2.18], "N27–Ru(s)": [2.07], "C32–Ru(s)": [2.08, 2.34], "O33–Ru(s)": [2.2], "O36–Ru(s)": [2.04, 2.11]}, "own_bonds_Å": {"Ru1–N6": 2.1, "C2–N6": 1.46, "N6–C7": 1.4, "C7–C8": 1.5, "Ru1–N12": 2.12, "C7–N12": 1.44, "N12–C13": 1.47, "C17–N21": 1.47, "N21–C22": 1.51, "C22–C23": 1.51, "C22–N27": 1.43, "N27–C28": 1.46, "Ru1–C32": 1.96, "C32–O33": 1.23, "Ru1–C34": 1.87, "C34–O35": 1.17, "C22–O36": 1.47}, "bader_charge_e": -1.4, "bader_charges_e": {"Ru1": 0.7, "C2": 0.33, "N6": -0.99, "C7": 0.59, "C8": 0.02, "N12": -0.97, "C13": 0.32, "C17": 0.31, "N21": -0.94, "C22": 0.96, "C23": 0.02, "N27": -0.95, "C28": 0.32, "C32": 0.51, "O33": -1.08, "C34": 0.9, "O35": -1.14, "O36": -0.9}, "work_function_eV": {"the_layer_alone": 5.87, "with_it": 4.42}, "wavenumbers_cm-1": "63 88 97 100 106 127 135 151 161 165 169 172 184 185 201 212 224 226 240 252 254 272 277 279 283 312 316 330 350 355 360 367 381 414 432 442 460 482 499 518 536 537 546 555 587 609 637 721 724 744 811 886 1010 1022 1026 1038 1066 1072 1082 1083 1088 1098 1106 1110 1116 1131 1137 1220 1225 1310 1349 1357 1386 1388 1388 1393 1402 1413 1420 1421 1426 1430 1431 1433 1434 1440 1442 1452 1503 1893 2881 2902 2928 2930 2939 2955 2963 2970 2986 2998 3002 3008 3009 3033 3040 3042 3048 3050", "to_the_nearest_spectators_Å": ["H20–O(l) 2.31", "H29–O(l) 2.49", "N12–O(l) 2.71"]}}, "notes": ["Ru(Me-amd)2(CO)2* is bound differently on the clean face (Ru to 2 Ru; N to 1 Ru (×3); C to 1 Ru (×3); N to 2 Ru; O to 1 Ru), so the two faces' values are of unlike states.", "Some of the clean face's values are from a cell of another width.", "The clean face's top is no saddle.", "The two faces' tops are bound in unlike ways, so their difference includes a change of path."], "doubts": ["Some of these results are doubtful; see the notes after them."], "notes_on_the_results": {"doubts": ["In rev-vdW-DF2 1 of 4 starts of Ru(Me-amd)2(CO)2* on the clean face didn't stay as they were. The lowest of those became Ru(Me-amd)(CO)2* + Me-amd*, 0.19 eV below the given state, which may be short-lived."]}, "run_times": ["a search for a fragment's layers with the learned potential PET-MAD (140 atoms): 4,876 s on 16 vCPUs (AMD EPYC).", "anneals by molecular dynamics, and relaxations with a learned potential, and not DFT (110 atoms): 48 s on one shared H100.", "relaxations with a learned potential, and not DFT (110 atoms): 1 s on one shared H100.", "rev-vdW-DF2 relaxation of a slab in our DFT code, 5 runs (110 atoms): 116 to 247 s each on 16 vCPUs (AMD EPYC, Intel Xeon).", "rev-vdW-DF2 single point on a slab in our DFT code, with a search for lower electronic states, 4 runs (110 to 146 atoms): 81 to 2,511 s each on 16 vCPUs (AMD EPYC, Intel Xeon).", "a search for a fragment's poses with the learned potential PET-MAD (135 atoms): 2,408 s on 16 vCPUs (AMD EPYC).", "a search for a step's saddles with the learned potential PET-MAD, 2 runs (136 to 146 atoms): 5,993 to 7,152 s each on 16 vCPUs (AMD EPYC, Intel Xeon).", "a search for a fragment's poses among spectators with the learned potential PET-MAD (145 atoms): 2,497 s on 16 vCPUs (AMD EPYC).", "rev-vdW-DF2 search for a saddle and its ends in our DFT code, with the learned potential PET-MAD choosing the steps (146 atoms): 5,535 s on 16 vCPUs (AMD EPYC).", "r²SCAN+rVV10 single point on a slab in our DFT code, with a search for lower electronic states, 2 runs (110 to 146 atoms): 335 to 1,122 s each on 16 vCPUs (AMD EPYC, Intel Xeon).", "optB88-vdW single point on a slab in our DFT code, with a search for lower electronic states, 2 runs (110 to 146 atoms): 96 to 106 s each on 16 vCPUs (AMD EPYC, Intel Xeon).", "RPBE single point on a slab in our DFT code, with a search for lower electronic states, 2 runs (110 to 146 atoms): 61 to 99 s each on 16 vCPUs (AMD EPYC, Intel Xeon).", "rev-vdW-DF2 force constants of an adsorbate by finite differences in our DFT code, 6 runs (146 atoms): 1,445 to 4,368 s each on 16 vCPUs (AMD EPYC, Intel Xeon)."]}